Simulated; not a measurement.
{"series": "S on the dangling bonds in a stack of HfO₂/SiO₂ on Si₀.₇₅Ge₀.₂₅(001)", "what_changes": "the site", "about": "These values are gathered from the members' own records, and the series may have further members that aren't given here. A pair of members is compared in the methods that have both. The methods disagree on it if two put it in opposite orders, each by more than any stated margin, and it's otherwise too close to tell if one is within that margin. Signs are counted likewise. A percentage is null where the mean size is within the margin. Agreement between methods doesn't show that they're right.", "quantities": [{"quantity": "the binding energy against the free atoms or radicals, in eV, with the Fermi level at mid-gap in Si₀.₇₅Ge₀.₂₅", "methods_and_checks": ["Plane-wave PAW DFT, with waves that fade out about a cutoff of 510 eV and end at 561, the one k-point (¼, ¼, ¼) and 0.01 eV of Gaussian smearing. The meta-GGA r²SCAN and the screened hybrid HSE06 each relaxed all the atoms, at a fixed lattice. The learned potential PET-MAD proposed the forms. Each defect is in its lowest held charge, and a group such as OH is whole unless a note says otherwise. A layer's band edges are calculated apart, in the same functional on a k-mesh, and lined up by the potential at its inner atoms. They are the bulk material's, and lack a thin layer's confinement, though a monolayer's are those of the lone sheet. A crystal's have r²SCAN's shift from spin–orbit coupling, which nothing else has, and a glass's lie in the tails of its bands. Against 10 measured activation energies of H₂'s reaction with dangling bonds and of the H's loss, with zero-point terms, HSE06 was 0.35 eV off on average (16% of their size). That missed our marks, but beat predicting no change between like cases. The others' mean misses were: HISS 0.36 eV (17%), r²SCAN 0.39 eV (18%). At the Si and Ge of a channel, its barriers counted from H₂ in the gas were on average 0.33 eV too low (21%), and its energies to free an H atom 0.48 eV too high (18%). Some of the measured barriers count from H₂ dissolved in the oxide, which could move that first error by 0.1 eV (6%) either way. Those are all in Si, SiGe, SiC or SiO₂, and no other material's, passivant's or step's energy was checked. r²SCAN's anharmonic X–H stretches were on average 2.6% from 12 measured ones, some of them on free surfaces. That failed our check, as it did no better between like cases than predicting no change. Against 10 measured levels of dangling bonds at Si and SiC under SiO₂, HSE06 was 0.58 eV off on average (28% of the gap). That failed our check, as it did no better between like cases than predicting no change. On Si its +1/0 levels were on average 0.31 eV too low (28%), and its 0/−1 levels 0.13 eV too high (12%). On SiC those of a C adatom over a second-layer C, which may not be the measured centre, were 2.01 eV too high (62%). Against 46 measured levels of main-group defects in bulk crystals, placed in the middle of such stacks' channels, HSE06 gave a value for 43, and was 0.13 eV off on average (7% of the gap). That missed our marks, but beat predicting no change between like cases. Against 24 measured levels of transition metals placed likewise, HSE06 was 0.18 eV off on average (13% of the gap). That passed our check. Against 9 measured levels in insulators, which are less surely assigned, HSE06 gave a value for 7, and was 0.54 eV off on average (8% of the insulator's calculated gap), mostly too low. That missed our marks, but beat predicting no change between like cases. Against 36 measured valence offsets at insulators, HSE06 was 0.73 eV off on average (36% of their size), mostly too low. That missed our marks, but beat predicting no change between like cases. HSE06's isotropic hyperfine couplings were a median of 22% from 9 measured ones. That missed our marks, but beat predicting no change between like cases. For HfO₂/SiO₂ on Si₀.₇₅Ge₀.₂₅(001), the HSE06 barrier for holes from amorphous HfO₂ into amorphous SiO₂, as a mean over its interfaces, is 0.54 eV (53%) under the median of 2 laboratories' measurements. "], "members": [{"member": "a dangling bond on Si, backed by one Ge, one O and one Si, at H102, 0.6 Å into the Si₀.₇₅Ge₀.₂₅ from interface 1, the upper (001) face of Si₀.₇₅Ge₀.₂₅ under SiO₂", "note": "At mid-gap HSE06 has the charge 0 when bare, and −1 with the passivant. The stack was built round an H atom at this site, so a larger passivant may have less room than one that was there as the insulator grew. In HSE06 the passivant isn't only a cap, as it also bonds to other atoms: in charge +1, Ge81. Such a charge's energies aren't those of one bond. With the passivant: In HSE06's charge +1 every held start rebonded, so that the defect left the site at which it was made, or spread into the glass. A level to a charge that stayed includes that rearrangement, which needn't be undone when the carrier returns.", "HSE06": 3.64, "HISS": 3.55, "r²SCAN": 3.97}, {"member": "a dangling bond on Si, backed by two Ge and one O, at H114, 0.4 Å into the Si₀.₇₅Ge₀.₂₅ from interface 4, the lower (001) face of Si₀.₇₅Ge₀.₂₅ under SiO₂", "note": "At mid-gap HSE06 has the charge 0 when bare, and −1 with the passivant. The stack was built round an H atom at this site, so a larger passivant may have less room than one that was there as the insulator grew.", "HSE06": 4.41, "HISS": 4.27, "r²SCAN": 4.74}, {"member": "a dangling bond on Si, backed by two Ge and one Si, at H116, 0.6 Å into the Si₀.₇₅Ge₀.₂₅ from interface 4, the lower (001) face of Si₀.₇₅Ge₀.₂₅ under SiO₂", "note": "At mid-gap HSE06 has the charge 0 when bare, and −1 with the passivant. The stack was built round an H atom at this site, so a larger passivant may have less room than one that was there as the insulator grew. In HSE06 the passivant isn't only a cap, as it also bonds to other atoms: in charge +1, Ge16; in charge 0, Si1; in charge −1, Si131. Such a charge's energies aren't those of one bond. With the passivant: In charge +1 the atoms ended in different forms in HSE06 and r²SCAN, so part of their difference is one of structure. With the passivant: In HSE06's charge 0 the defect's rebonding has left Ge10 short of a bond, about 6 Å away and 1.9 Å into the Si₀.₇₅Ge₀.₂₅ from interface 4, the lower (001) face of Si₀.₇₅Ge₀.₂₅ under SiO₂. In charge 0 an unpaired electron is centred there. A carrier on such an atom counts as staying at the defect, but the place given doesn't follow it there.", "HSE06": 3.6, "HISS": 3.5, "r²SCAN": 3.82}], "agreement": {"margin": 0.05, "all methods": {"on_each_member's_sign": {"agree": 3, "disagree": 0}, "on_each_pair's_order": {"agree": 2, "disagree": 0, "too_close_to_tell": 1}}, "HISS against HSE06": {"on_each_member's_sign": {"agree": 3, "disagree": 0}, "on_each_pair's_order": {"agree": 2, "disagree": 0, "too_close_to_tell": 1}, "mean_difference": -0.11, "mean_absolute_difference_as_percent_of_the_mean_size": 2.8, "mean_absolute_difference_in_changes_between_members_as_percent_of_their_mean_size": 6.2}, "r²SCAN against HSE06": {"on_each_member's_sign": {"agree": 3, "disagree": 0}, "on_each_pair's_order": {"agree": 2, "disagree": 0, "too_close_to_tell": 1}, "mean_difference": 0.293, "mean_absolute_difference_as_percent_of_the_mean_size": 7.6, "mean_absolute_difference_in_changes_between_members_as_percent_of_their_mean_size": 13.6}}}, {"quantity": "the energy that passivation takes up, in eV, with atoms exchanged with their elements and the Fermi level at mid-gap in Si₀.₇₅Ge₀.₂₅", "methods_and_checks": ["Plane-wave PAW DFT, with waves that fade out about a cutoff of 510 eV and end at 561, the one k-point (¼, ¼, ¼) and 0.01 eV of Gaussian smearing. The meta-GGA r²SCAN and the screened hybrid HSE06 each relaxed all the atoms, at a fixed lattice. The learned potential PET-MAD proposed the forms. Each defect is in its lowest held charge, and a group such as OH is whole unless a note says otherwise. A layer's band edges are calculated apart, in the same functional on a k-mesh, and lined up by the potential at its inner atoms. They are the bulk material's, and lack a thin layer's confinement, though a monolayer's are those of the lone sheet. A crystal's have r²SCAN's shift from spin–orbit coupling, which nothing else has, and a glass's lie in the tails of its bands. Against 10 measured activation energies of H₂'s reaction with dangling bonds and of the H's loss, with zero-point terms, HSE06 was 0.35 eV off on average (16% of their size). That missed our marks, but beat predicting no change between like cases. The others' mean misses were: HISS 0.36 eV (17%), r²SCAN 0.39 eV (18%). At the Si and Ge of a channel, its barriers counted from H₂ in the gas were on average 0.33 eV too low (21%), and its energies to free an H atom 0.48 eV too high (18%). Some of the measured barriers count from H₂ dissolved in the oxide, which could move that first error by 0.1 eV (6%) either way. Those are all in Si, SiGe, SiC or SiO₂, and no other material's, passivant's or step's energy was checked. r²SCAN's anharmonic X–H stretches were on average 2.6% from 12 measured ones, some of them on free surfaces. That failed our check, as it did no better between like cases than predicting no change. Against 10 measured levels of dangling bonds at Si and SiC under SiO₂, HSE06 was 0.58 eV off on average (28% of the gap). That failed our check, as it did no better between like cases than predicting no change. On Si its +1/0 levels were on average 0.31 eV too low (28%), and its 0/−1 levels 0.13 eV too high (12%). On SiC those of a C adatom over a second-layer C, which may not be the measured centre, were 2.01 eV too high (62%). Against 46 measured levels of main-group defects in bulk crystals, placed in the middle of such stacks' channels, HSE06 gave a value for 43, and was 0.13 eV off on average (7% of the gap). That missed our marks, but beat predicting no change between like cases. Against 24 measured levels of transition metals placed likewise, HSE06 was 0.18 eV off on average (13% of the gap). That passed our check. Against 9 measured levels in insulators, which are less surely assigned, HSE06 gave a value for 7, and was 0.54 eV off on average (8% of the insulator's calculated gap), mostly too low. That missed our marks, but beat predicting no change between like cases. Against 36 measured valence offsets at insulators, HSE06 was 0.73 eV off on average (36% of their size), mostly too low. That missed our marks, but beat predicting no change between like cases. HSE06's isotropic hyperfine couplings were a median of 22% from 9 measured ones. That missed our marks, but beat predicting no change between like cases. For HfO₂/SiO₂ on Si₀.₇₅Ge₀.₂₅(001), the HSE06 barrier for holes from amorphous HfO₂ into amorphous SiO₂, as a mean over its interfaces, is 0.54 eV (53%) under the median of 2 laboratories' measurements. "], "members": [{"member": "a dangling bond on Si, backed by one Ge, one O and one Si, at H102, 0.6 Å into the Si₀.₇₅Ge₀.₂₅ from interface 1, the upper (001) face of Si₀.₇₅Ge₀.₂₅ under SiO₂", "note": "At mid-gap HSE06 has the charge 0 when bare, and −1 with the passivant. The stack was built round an H atom at this site, so a larger passivant may have less room than one that was there as the insulator grew. In HSE06 the passivant isn't only a cap, as it also bonds to other atoms: in charge +1, Ge81. Such a charge's energies aren't those of one bond. With the passivant: In HSE06's charge +1 every held start rebonded, so that the defect left the site at which it was made, or spread into the glass. A level to a charge that stayed includes that rearrangement, which needn't be undone when the carrier returns.", "HSE06": -0.8, "HISS": -0.86, "r²SCAN": -1.02}, {"member": "a dangling bond on Si, backed by two Ge and one O, at H114, 0.4 Å into the Si₀.₇₅Ge₀.₂₅ from interface 4, the lower (001) face of Si₀.₇₅Ge₀.₂₅ under SiO₂", "note": "At mid-gap HSE06 has the charge 0 when bare, and −1 with the passivant. The stack was built round an H atom at this site, so a larger passivant may have less room than one that was there as the insulator grew.", "HSE06": -1.57, "HISS": -1.58, "r²SCAN": -1.79}, {"member": "a dangling bond on Si, backed by two Ge and one Si, at H116, 0.6 Å into the Si₀.₇₅Ge₀.₂₅ from interface 4, the lower (001) face of Si₀.₇₅Ge₀.₂₅ under SiO₂", "note": "At mid-gap HSE06 has the charge 0 when bare, and −1 with the passivant. The stack was built round an H atom at this site, so a larger passivant may have less room than one that was there as the insulator grew. In HSE06 the passivant isn't only a cap, as it also bonds to other atoms: in charge +1, Ge16; in charge 0, Si1; in charge −1, Si131. Such a charge's energies aren't those of one bond. With the passivant: In charge +1 the atoms ended in different forms in HSE06 and r²SCAN, so part of their difference is one of structure. With the passivant: In HSE06's charge 0 the defect's rebonding has left Ge10 short of a bond, about 6 Å away and 1.9 Å into the Si₀.₇₅Ge₀.₂₅ from interface 4, the lower (001) face of Si₀.₇₅Ge₀.₂₅ under SiO₂. In charge 0 an unpaired electron is centred there. A carrier on such an atom counts as staying at the defect, but the place given doesn't follow it there.", "HSE06": -0.76, "HISS": -0.81, "r²SCAN": -0.87}], "agreement": {"margin": 0.05, "all methods": {"on_each_member's_sign": {"agree": 3, "disagree": 0}, "on_each_pair's_order": {"agree": 2, "disagree": 0, "too_close_to_tell": 1}}, "HISS against HSE06": {"on_each_member's_sign": {"agree": 3, "disagree": 0}, "on_each_pair's_order": {"agree": 2, "disagree": 0, "too_close_to_tell": 1}, "mean_difference": -0.04, "mean_absolute_difference_as_percent_of_the_mean_size": 3.8, "mean_absolute_difference_in_changes_between_members_as_percent_of_their_mean_size": 6.2}, "r²SCAN against HSE06": {"on_each_member's_sign": {"agree": 3, "disagree": 0}, "on_each_pair's_order": {"agree": 2, "disagree": 0, "too_close_to_tell": 1}, "mean_difference": -0.183, "mean_absolute_difference_as_percent_of_the_mean_size": 17.6, "mean_absolute_difference_in_changes_between_members_as_percent_of_their_mean_size": 13.6}}}, {"quantity": "the level +1/0 with the passivant, in eV over the valence edge of Si₀.₇₅Ge₀.₂₅", "methods_and_checks": ["Plane-wave PAW DFT, with waves that fade out about a cutoff of 510 eV and end at 561, the one k-point (¼, ¼, ¼) and 0.01 eV of Gaussian smearing. The meta-GGA r²SCAN and the screened hybrid HSE06 each relaxed all the atoms, at a fixed lattice. The learned potential PET-MAD proposed the forms. Each defect is in its lowest held charge, and a group such as OH is whole unless a note says otherwise. A layer's band edges are calculated apart, in the same functional on a k-mesh, and lined up by the potential at its inner atoms. They are the bulk material's, and lack a thin layer's confinement, though a monolayer's are those of the lone sheet. A crystal's have r²SCAN's shift from spin–orbit coupling, which nothing else has, and a glass's lie in the tails of its bands. Against 10 measured activation energies of H₂'s reaction with dangling bonds and of the H's loss, with zero-point terms, HSE06 was 0.35 eV off on average (16% of their size). That missed our marks, but beat predicting no change between like cases. The others' mean misses were: HISS 0.36 eV (17%), r²SCAN 0.39 eV (18%). At the Si and Ge of a channel, its barriers counted from H₂ in the gas were on average 0.33 eV too low (21%), and its energies to free an H atom 0.48 eV too high (18%). Some of the measured barriers count from H₂ dissolved in the oxide, which could move that first error by 0.1 eV (6%) either way. Those are all in Si, SiGe, SiC or SiO₂, and no other material's, passivant's or step's energy was checked. r²SCAN's anharmonic X–H stretches were on average 2.6% from 12 measured ones, some of them on free surfaces. That failed our check, as it did no better between like cases than predicting no change. Against 10 measured levels of dangling bonds at Si and SiC under SiO₂, HSE06 was 0.58 eV off on average (28% of the gap). That failed our check, as it did no better between like cases than predicting no change. On Si its +1/0 levels were on average 0.31 eV too low (28%), and its 0/−1 levels 0.13 eV too high (12%). On SiC those of a C adatom over a second-layer C, which may not be the measured centre, were 2.01 eV too high (62%). Against 46 measured levels of main-group defects in bulk crystals, placed in the middle of such stacks' channels, HSE06 gave a value for 43, and was 0.13 eV off on average (7% of the gap). That missed our marks, but beat predicting no change between like cases. Against 24 measured levels of transition metals placed likewise, HSE06 was 0.18 eV off on average (13% of the gap). That passed our check. Against 9 measured levels in insulators, which are less surely assigned, HSE06 gave a value for 7, and was 0.54 eV off on average (8% of the insulator's calculated gap), mostly too low. That missed our marks, but beat predicting no change between like cases. Against 36 measured valence offsets at insulators, HSE06 was 0.73 eV off on average (36% of their size), mostly too low. That missed our marks, but beat predicting no change between like cases. HSE06's isotropic hyperfine couplings were a median of 22% from 9 measured ones. That missed our marks, but beat predicting no change between like cases. For HfO₂/SiO₂ on Si₀.₇₅Ge₀.₂₅(001), the HSE06 barrier for holes from amorphous HfO₂ into amorphous SiO₂, as a mean over its interfaces, is 0.54 eV (53%) under the median of 2 laboratories' measurements. "], "members": [{"member": "a dangling bond on Si, backed by one Ge, one O and one Si, at H102, 0.6 Å into the Si₀.₇₅Ge₀.₂₅ from interface 1, the upper (001) face of Si₀.₇₅Ge₀.₂₅ under SiO₂", "note": "In HSE06 these two charges are never the lowest together. The stack was built round an H atom at this site, so a larger passivant may have less room than one that was there as the insulator grew. In HSE06 the passivant isn't only a cap, as it also bonds to other atoms: in charge +1, Ge81. Such a charge's energies aren't those of one bond. With the passivant: In HSE06's charge +1 every held start rebonded, so that the defect left the site at which it was made, or spread into the glass. A level to a charge that stayed includes that rearrangement, which needn't be undone when the carrier returns.", "HSE06": 0.38, "HISS": 0.49, "TASK": 0.12, "r²SCAN": -0.02}, {"member": "a dangling bond on Si, backed by two Ge and one Si, at H116, 0.6 Å into the Si₀.₇₅Ge₀.₂₅ from interface 4, the lower (001) face of Si₀.₇₅Ge₀.₂₅ under SiO₂", "note": "In HSE06 these two charges are never the lowest together. The stack was built round an H atom at this site, so a larger passivant may have less room than one that was there as the insulator grew. In HSE06 the passivant isn't only a cap, as it also bonds to other atoms: in charge +1, Ge16; in charge 0, Si1; in charge −1, Si131. Such a charge's energies aren't those of one bond. With the passivant: In charge +1 the atoms ended in different forms in HSE06 and r²SCAN, so part of their difference is one of structure. With the passivant: In HSE06's charge 0 the defect's rebonding has left Ge10 short of a bond, about 6 Å away and 1.9 Å into the Si₀.₇₅Ge₀.₂₅ from interface 4, the lower (001) face of Si₀.₇₅Ge₀.₂₅ under SiO₂. In charge 0 an unpaired electron is centred there. A carrier on such an atom counts as staying at the defect, but the place given doesn't follow it there.", "HSE06": 0.1, "HISS": 0.23, "TASK": 0.06, "r²SCAN": -0.05}], "agreement": {"margin": 0.05, "HISS against HSE06": {"on_each_member's_sign": {"agree": 2, "disagree": 0}, "on_each_pair's_order": {"agree": 1, "disagree": 0}, "mean_difference": 0.12, "mean_absolute_difference_as_percent_of_the_mean_size": 50.0, "mean_absolute_difference_in_changes_between_members_as_percent_of_their_mean_size": 7.1}, "TASK against HSE06": {"on_each_member's_sign": {"agree": 2, "disagree": 0}, "on_each_pair's_order": {"agree": 1, "disagree": 0}, "mean_difference": -0.15, "mean_absolute_difference_as_percent_of_the_mean_size": 62.5, "mean_absolute_difference_in_changes_between_members_as_percent_of_their_mean_size": 78.6}, "r²SCAN against HSE06": {"on_each_member's_sign": {"agree": 0, "disagree": 0, "too_close_to_tell": 2}, "on_each_pair's_order": {"agree": 0, "disagree": 0, "too_close_to_tell": 1}, "mean_difference": -0.275, "mean_absolute_difference_as_percent_of_the_mean_size": 114.6, "mean_absolute_difference_in_changes_between_members_as_percent_of_their_mean_size": 89.3}}}, {"quantity": "the level +1/−1 with the passivant, in eV over the valence edge of Si₀.₇₅Ge₀.₂₅", "methods_and_checks": ["Plane-wave PAW DFT, with waves that fade out about a cutoff of 510 eV and end at 561, the one k-point (¼, ¼, ¼) and 0.01 eV of Gaussian smearing. The meta-GGA r²SCAN and the screened hybrid HSE06 each relaxed all the atoms, at a fixed lattice. The learned potential PET-MAD proposed the forms. Each defect is in its lowest held charge, and a group such as OH is whole unless a note says otherwise. A layer's band edges are calculated apart, in the same functional on a k-mesh, and lined up by the potential at its inner atoms. They are the bulk material's, and lack a thin layer's confinement, though a monolayer's are those of the lone sheet. A crystal's have r²SCAN's shift from spin–orbit coupling, which nothing else has, and a glass's lie in the tails of its bands. Against 10 measured activation energies of H₂'s reaction with dangling bonds and of the H's loss, with zero-point terms, HSE06 was 0.35 eV off on average (16% of their size). That missed our marks, but beat predicting no change between like cases. The others' mean misses were: HISS 0.36 eV (17%), r²SCAN 0.39 eV (18%). At the Si and Ge of a channel, its barriers counted from H₂ in the gas were on average 0.33 eV too low (21%), and its energies to free an H atom 0.48 eV too high (18%). Some of the measured barriers count from H₂ dissolved in the oxide, which could move that first error by 0.1 eV (6%) either way. Those are all in Si, SiGe, SiC or SiO₂, and no other material's, passivant's or step's energy was checked. r²SCAN's anharmonic X–H stretches were on average 2.6% from 12 measured ones, some of them on free surfaces. That failed our check, as it did no better between like cases than predicting no change. Against 10 measured levels of dangling bonds at Si and SiC under SiO₂, HSE06 was 0.58 eV off on average (28% of the gap). That failed our check, as it did no better between like cases than predicting no change. On Si its +1/0 levels were on average 0.31 eV too low (28%), and its 0/−1 levels 0.13 eV too high (12%). On SiC those of a C adatom over a second-layer C, which may not be the measured centre, were 2.01 eV too high (62%). Against 46 measured levels of main-group defects in bulk crystals, placed in the middle of such stacks' channels, HSE06 gave a value for 43, and was 0.13 eV off on average (7% of the gap). That missed our marks, but beat predicting no change between like cases. Against 24 measured levels of transition metals placed likewise, HSE06 was 0.18 eV off on average (13% of the gap). That passed our check. Against 9 measured levels in insulators, which are less surely assigned, HSE06 gave a value for 7, and was 0.54 eV off on average (8% of the insulator's calculated gap), mostly too low. That missed our marks, but beat predicting no change between like cases. Against 36 measured valence offsets at insulators, HSE06 was 0.73 eV off on average (36% of their size), mostly too low. That missed our marks, but beat predicting no change between like cases. HSE06's isotropic hyperfine couplings were a median of 22% from 9 measured ones. That missed our marks, but beat predicting no change between like cases. For HfO₂/SiO₂ on Si₀.₇₅Ge₀.₂₅(001), the HSE06 barrier for holes from amorphous HfO₂ into amorphous SiO₂, as a mean over its interfaces, is 0.54 eV (53%) under the median of 2 laboratories' measurements. "], "members": [{"member": "a dangling bond on Si, backed by one Ge, one O and one Si, at H102, 0.6 Å into the Si₀.₇₅Ge₀.₂₅ from interface 1, the upper (001) face of Si₀.₇₅Ge₀.₂₅ under SiO₂", "note": "The stack was built round an H atom at this site, so a larger passivant may have less room than one that was there as the insulator grew. In HSE06 the passivant isn't only a cap, as it also bonds to other atoms: in charge +1, Ge81. Such a charge's energies aren't those of one bond. With the passivant: In HSE06's charge +1 every held start rebonded, so that the defect left the site at which it was made, or spread into the glass. A level to a charge that stayed includes that rearrangement, which needn't be undone when the carrier returns.", "HSE06": 0.32, "HISS": 0.44, "TASK": 0.08, "r²SCAN": 0.04}, {"member": "a dangling bond on Si, backed by two Ge and one Si, at H116, 0.6 Å into the Si₀.₇₅Ge₀.₂₅ from interface 4, the lower (001) face of Si₀.₇₅Ge₀.₂₅ under SiO₂", "note": "The stack was built round an H atom at this site, so a larger passivant may have less room than one that was there as the insulator grew. In HSE06 the passivant isn't only a cap, as it also bonds to other atoms: in charge +1, Ge16; in charge 0, Si1; in charge −1, Si131. Such a charge's energies aren't those of one bond. With the passivant: In charge +1 the atoms ended in different forms in HSE06 and r²SCAN, so part of their difference is one of structure. With the passivant: In HSE06's charge 0 the defect's rebonding has left Ge10 short of a bond, about 6 Å away and 1.9 Å into the Si₀.₇₅Ge₀.₂₅ from interface 4, the lower (001) face of Si₀.₇₅Ge₀.₂₅ under SiO₂. In charge 0 an unpaired electron is centred there. A carrier on such an atom counts as staying at the defect, but the place given doesn't follow it there.", "HSE06": -0.07, "HISS": 0.06, "TASK": -0.31, "r²SCAN": -0.22}], "agreement": {"margin": 0.05, "HISS against HSE06": {"on_each_member's_sign": {"agree": 1, "disagree": 1}, "on_each_pair's_order": {"agree": 1, "disagree": 0}, "mean_difference": 0.125, "mean_absolute_difference_as_percent_of_the_mean_size": 64.1, "mean_absolute_difference_in_changes_between_members_as_percent_of_their_mean_size": 2.6}, "TASK against HSE06": {"on_each_member's_sign": {"agree": 2, "disagree": 0}, "on_each_pair's_order": {"agree": 1, "disagree": 0}, "mean_difference": -0.24, "mean_absolute_difference_as_percent_of_the_mean_size": 123.1, "mean_absolute_difference_in_changes_between_members_as_percent_of_their_mean_size": 0.0}, "r²SCAN against HSE06": {"on_each_member's_sign": {"agree": 1, "disagree": 0, "too_close_to_tell": 1}, "on_each_pair's_order": {"agree": 1, "disagree": 0}, "mean_difference": -0.215, "mean_absolute_difference_as_percent_of_the_mean_size": 110.3, "mean_absolute_difference_in_changes_between_members_as_percent_of_their_mean_size": 33.3}}}, {"quantity": "the level 0/−1 with the passivant, in eV over the valence edge of Si₀.₇₅Ge₀.₂₅", "methods_and_checks": ["Plane-wave PAW DFT, with waves that fade out about a cutoff of 510 eV and end at 561, the one k-point (¼, ¼, ¼) and 0.01 eV of Gaussian smearing. The meta-GGA r²SCAN and the screened hybrid HSE06 each relaxed all the atoms, at a fixed lattice. The learned potential PET-MAD proposed the forms. Each defect is in its lowest held charge, and a group such as OH is whole unless a note says otherwise. A layer's band edges are calculated apart, in the same functional on a k-mesh, and lined up by the potential at its inner atoms. They are the bulk material's, and lack a thin layer's confinement, though a monolayer's are those of the lone sheet. A crystal's have r²SCAN's shift from spin–orbit coupling, which nothing else has, and a glass's lie in the tails of its bands. Against 10 measured activation energies of H₂'s reaction with dangling bonds and of the H's loss, with zero-point terms, HSE06 was 0.35 eV off on average (16% of their size). That missed our marks, but beat predicting no change between like cases. The others' mean misses were: HISS 0.36 eV (17%), r²SCAN 0.39 eV (18%). At the Si and Ge of a channel, its barriers counted from H₂ in the gas were on average 0.33 eV too low (21%), and its energies to free an H atom 0.48 eV too high (18%). Some of the measured barriers count from H₂ dissolved in the oxide, which could move that first error by 0.1 eV (6%) either way. Those are all in Si, SiGe, SiC or SiO₂, and no other material's, passivant's or step's energy was checked. r²SCAN's anharmonic X–H stretches were on average 2.6% from 12 measured ones, some of them on free surfaces. That failed our check, as it did no better between like cases than predicting no change. Against 10 measured levels of dangling bonds at Si and SiC under SiO₂, HSE06 was 0.58 eV off on average (28% of the gap). That failed our check, as it did no better between like cases than predicting no change. On Si its +1/0 levels were on average 0.31 eV too low (28%), and its 0/−1 levels 0.13 eV too high (12%). On SiC those of a C adatom over a second-layer C, which may not be the measured centre, were 2.01 eV too high (62%). Against 46 measured levels of main-group defects in bulk crystals, placed in the middle of such stacks' channels, HSE06 gave a value for 43, and was 0.13 eV off on average (7% of the gap). That missed our marks, but beat predicting no change between like cases. Against 24 measured levels of transition metals placed likewise, HSE06 was 0.18 eV off on average (13% of the gap). That passed our check. Against 9 measured levels in insulators, which are less surely assigned, HSE06 gave a value for 7, and was 0.54 eV off on average (8% of the insulator's calculated gap), mostly too low. That missed our marks, but beat predicting no change between like cases. Against 36 measured valence offsets at insulators, HSE06 was 0.73 eV off on average (36% of their size), mostly too low. That missed our marks, but beat predicting no change between like cases. HSE06's isotropic hyperfine couplings were a median of 22% from 9 measured ones. That missed our marks, but beat predicting no change between like cases. For HfO₂/SiO₂ on Si₀.₇₅Ge₀.₂₅(001), the HSE06 barrier for holes from amorphous HfO₂ into amorphous SiO₂, as a mean over its interfaces, is 0.54 eV (53%) under the median of 2 laboratories' measurements. "], "members": [{"member": "a dangling bond on Si, backed by one Ge, one O and one Si, at H102, 0.6 Å into the Si₀.₇₅Ge₀.₂₅ from interface 1, the upper (001) face of Si₀.₇₅Ge₀.₂₅ under SiO₂", "note": "In HSE06 these two charges are never the lowest together. The stack was built round an H atom at this site, so a larger passivant may have less room than one that was there as the insulator grew. In HSE06 the passivant isn't only a cap, as it also bonds to other atoms: in charge +1, Ge81. Such a charge's energies aren't those of one bond. With the passivant: In HSE06's charge +1 every held start rebonded, so that the defect left the site at which it was made, or spread into the glass. A level to a charge that stayed includes that rearrangement, which needn't be undone when the carrier returns.", "HSE06": 0.25, "HISS": 0.39, "TASK": 0.04, "r²SCAN": 0.1}, {"member": "a dangling bond on Si, backed by two Ge and one O, at H114, 0.4 Å into the Si₀.₇₅Ge₀.₂₅ from interface 4, the lower (001) face of Si₀.₇₅Ge₀.₂₅ under SiO₂", "note": "The stack was built round an H atom at this site, so a larger passivant may have less room than one that was there as the insulator grew.", "HSE06": 0.02, "HISS": 0.06}, {"member": "a dangling bond on Si, backed by two Ge and one Si, at H116, 0.6 Å into the Si₀.₇₅Ge₀.₂₅ from interface 4, the lower (001) face of Si₀.₇₅Ge₀.₂₅ under SiO₂", "note": "In HSE06 these two charges are never the lowest together. The stack was built round an H atom at this site, so a larger passivant may have less room than one that was there as the insulator grew. In HSE06 the passivant isn't only a cap, as it also bonds to other atoms: in charge +1, Ge16; in charge 0, Si1; in charge −1, Si131. Such a charge's energies aren't those of one bond. With the passivant: In charge +1 the atoms ended in different forms in HSE06 and r²SCAN, so part of their difference is one of structure. With the passivant: In HSE06's charge 0 the defect's rebonding has left Ge10 short of a bond, about 6 Å away and 1.9 Å into the Si₀.₇₅Ge₀.₂₅ from interface 4, the lower (001) face of Si₀.₇₅Ge₀.₂₅ under SiO₂. In charge 0 an unpaired electron is centred there. A carrier on such an atom counts as staying at the defect, but the place given doesn't follow it there.", "HSE06": -0.23, "HISS": -0.11, "TASK": -0.67, "r²SCAN": -0.39}], "agreement": {"margin": 0.05, "HISS against HSE06": {"on_each_member's_sign": {"agree": 2, "disagree": 0, "too_close_to_tell": 1}, "on_each_pair's_order": {"agree": 3, "disagree": 0}, "mean_difference": 0.1, "mean_absolute_difference_as_percent_of_the_mean_size": 60.0, "mean_absolute_difference_in_changes_between_members_as_percent_of_their_mean_size": 20.8}, "TASK against HSE06": {"on_each_member's_sign": {"agree": 1, "disagree": 0, "too_close_to_tell": 1}, "on_each_pair's_order": {"agree": 1, "disagree": 0}, "mean_difference": -0.325, "mean_absolute_difference_as_percent_of_the_mean_size": 135.4, "mean_absolute_difference_in_changes_between_members_as_percent_of_their_mean_size": 47.9}, "r²SCAN against HSE06": {"on_each_member's_sign": {"agree": 2, "disagree": 0}, "on_each_pair's_order": {"agree": 1, "disagree": 0}, "mean_difference": -0.155, "mean_absolute_difference_as_percent_of_the_mean_size": 64.6, "mean_absolute_difference_in_changes_between_members_as_percent_of_their_mean_size": 2.1}}}]}